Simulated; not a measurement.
{"formula": "Ti2WSi6", "space_group": "C222", "property": "Bader charges", "method": {"name": "r²SCAN, with Bader's analysis of the density", "program": "our DFT code", "known_error": "In our tests on over 100 crystals, our DFT code's and VASP's mean charges of an element differed by 0.01 e in the median, and by about 0.3 e at most, in perchlorates, where our DFT code's match a calculation with all the electrons."}, "notes": ["Sites are numbered by element in the order of the structure's list, and are given only where an element's atoms differ by 0.05 e or more.", "A Bader charge is not an oxidation state: in a salt it's usually smaller, and in an alloy it also counts how the atoms share the space.", "Our own script averages the atoms' charges, and gives any maximum of the density on a bond between two like atoms of a non-metal or metalloid to those atoms.", "Electrons between the atoms, as in an electride, count as an atom's unless the density has a maximum there.", "The values leave out spin–orbit coupling."], "values": {"mean_charges_e": {"Ti": 1.26, "W": 0.16, "Si": -0.45}, "charges_of_unlike_sites_e": {"Si1": -0.39, "Si2": -0.48}, "mean_basin_volumes_Å3": {"Ti": 9.4, "W": 15.9, "Si": 14.7}}, "structure": {"cell": {"a": 4.686, "b": 8.118, "c": 6.481}, "sites": [["Ti", "4k", 0.25, 0.25, 0.6671], ["W", "2a", 0, 0, 0], ["Si", "4g", 0, 0.3346, 0], ["Si", "8l", 0.2355, 0.42, 0.3334]], "relaxed_in": "r²SCAN", "starting_structure": "a calculated one from the Materials Project"}, "ground_state": {"method": "r²SCAN", "program": "our DFT code", "energy_above_hull_meV_per_atom": 4, "magnetic_order": "none"}, "run_times": {"this_property": ["Our DFT code, r²SCAN single point with Bader charges (9 atoms, 756 k-points): 40 s on 4 vCPUs (AMD EPYC)."]}}